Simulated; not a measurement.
{"formula": "TlF", "space_group": "Pbcm", "property": "Seebeck coefficient against doping and temperature", "of": {"carriers": "holes"}, "method": {"name": "Boltzmann equation at a constant relaxation time, on HSE06's bands with spin–orbit coupling, as our own script fitted them to its levels and r²SCAN's", "program": "The DFT code and BoltzTraP2 26.3.1", "known_error": "In our only tests with gaps over 1 eV in r²SCAN, on three oxides and TiCoSb, whose gaps reach 2.2 eV, it fell short of all 14 measured coefficients, typically by a third."}, "notes": ["BoltzTraP2 interpolated the bands from 486 k-points that symmetry leaves distinct, and misses further points near the edges by about 2 meV.", "Each mass is that of one parabolic band with as many holes and the same conductivity or Seebeck coefficient.", "The values without an axis are for grains of all orientations side by side.", "While one sign of carrier conducts, the coefficient depends on how the relaxation time changes with energy, and not on its length. The second set of values has scattering in proportion to the density of states, which in doped crystals missed measurements by more, nearly always falling short, and sometimes had the wrong sign.", "Doping only moves the Fermi level in the static crystal's bands, which is crude at 10²¹ per cm³. Phonon drag and polarons are left out, and whether the crystal can be so doped or so heated isn't calculated.", "The remaining notes are on the crystal's structure and ground state.", "Without spin–orbit coupling, the gap in r²SCAN+rVV10 of a halide of Tl or Pb is typically about 10% too narrow.", "With spin–orbit coupling a gap in r²SCAN+rVV10 is usually too narrow, so it needn't be nearer the real one than the gap without."], "caution": "Some of these results are doubtful; see the notes after them.", "values": {"net_doping_per_cm3": [1e+18, 1e+19, 1e+20, 1e+21], "seebeck_coefficient_microvolt_per_K": {"300 K": [699, 501, 309, 154], "600 K": [813, 615, 417, 228], "900 K": [857, 659, 461, 265]}, "seebeck_coefficient_with_scattering_by_density_of_states_microvolt_per_K": {"300 K": [607, 409, 219, 79], "600 K": [734, 536, 341, 171], "900 K": [813, 615, 418, 234]}, "seebeck_coefficient_by_axis_microvolt_per_K": {"a": {"300 K": [700, 503, 310, 152], "600 K": [806, 608, 411, 220], "900 K": [846, 648, 450, 254]}, "b": {"300 K": [683, 485, 293, 137], "600 K": [794, 596, 399, 212], "900 K": [842, 644, 446, 251]}, "c": {"300 K": [729, 532, 341, 182], "600 K": [846, 647, 450, 256], "900 K": [883, 684, 486, 288]}}, "conductivity_over_relaxation_time_1e18_per_ohm_m_s": {"300 K": [0.014, 0.14, 1.4, 14], "600 K": [0.014, 0.14, 1.4, 13], "900 K": [0.013, 0.13, 1.3, 13]}, "conductivity_over_relaxation_time_by_axis_1e18_per_ohm_m_s": {"a": {"300 K": [0.013, 0.13, 1.3, 13], "600 K": [0.012, 0.12, 1.2, 12], "900 K": [0.011, 0.11, 1.1, 11]}, "b": {"300 K": [0.02, 0.2, 2.0, 18], "600 K": [0.017, 0.17, 1.6, 15], "900 K": [0.014, 0.14, 1.4, 14]}, "c": {"300 K": [0.0096, 0.096, 0.98, 11], "600 K": [0.012, 0.12, 1.2, 13], "900 K": [0.013, 0.13, 1.3, 13]}}, "fermi_level_below_the_valence_band_top_eV": {"300 K": [-0.14, -0.08, -0.01, 0.07], "600 K": [-0.34, -0.22, -0.1, 0.03], "900 K": [-0.57, -0.39, -0.21, -0.02]}, "conductivity_mass_in_electron_masses": {"300 K": [2.0, 2.0, 2.0, 2.0], "600 K": [2.1, 2.1, 2.1, 2.1], "900 K": [2.2, 2.2, 2.2, 2.2]}, "seebeck_mass_in_electron_masses": {"300 K": [4.9, 4.9, 5.1, 6.3], "600 K": [5.9, 5.9, 6.0, 6.1], "900 K": [5.6, 5.6, 5.6, 5.5]}, "highest_power_factor_over_relaxation_time_1e10_W_per_m_K2_s": {"300 K": 33, "600 K": 70, "900 K": 89}, "doping_at_that_power_factor_per_cm3": {"300 K": 1e+21, "600 K": 1e+21, "900 K": 1e+21}, "seebeck_coefficient_at_that_power_factor_microvolt_per_K": {"300 K": 154, "600 K": 228, "900 K": 265}, "gap_of_these_bands_eV": 3.43}, "structure": {"cell": {"a": 6.051, "b": 5.384, "c": 5.022}, "sites": [["Tl", "4d", 0.2384, 0.0132, 0.25], ["F", "4d", 0.3637, 0.5689, 0.25]], "relaxed_in": "r²SCAN+rVV10", "starting_structure": "a measured one from the Crystallography Open Database"}, "ground_state": {"method": "r²SCAN+rVV10", "program": "dft", "energy_above_hull_meV_per_atom": 0, "magnetic_order": "none"}, "notes_on_the_results": {"notes": ["The bands are r²SCAN's, corrected by a fit to HSE06's own levels at 46 k-points. Near the edges the fit misses a point that is left out of it by about 8 meV, on average.", "The bands have a gap of 3.43 eV, against a gap of 3.01 eV in r²SCAN with spin–orbit coupling.", "Within 0.3 eV of their top, the valence bands have maxima at the zone-boundary point k = (0, 0.5, 0) (one valley, shared by 2 bands), at the zone-boundary point k = (0.5, 0, 0) (one valley, 0.07 eV lower), at the zone-boundary point k = (0, 0, 0.5) (one valley, 0.13 eV lower) and at the zone-boundary point k = (0.5, 0, 0) (one valley, 0.26 eV lower). Here k is in the reciprocal axes of the conventional cell. Valleys with a barrier of under 15 meV between them count as one.", "The highest power factor is sought among the dopings of 10¹⁷ to 10²¹ per cm³ that give the coefficient the carriers' own sign, and leave the Fermi level within 0.5 eV of the gap. At 300, 600 and 900 K it is still rising at one of those limits.", "The remaining notes are on the crystal's structure and ground state.", "Its volume ends 6% smaller than in the measured structure from which it began. The calculation leaves out thermal and zero-point expansion."]}, "run_times": {"this_property": ["r²SCAN single point, 2 runs (8 atoms): 6 s (54 k-points) and 8 s (240 k-points) on 4 vCPUs (AMD EPYC).", "r²SCAN single point with band energies, 5 runs (8 atoms, 54 k-points): from 6 s (bands at 38 k-points) to 11 s (bands at 95 k-points) on 4 vCPUs (AMD EPYC), summing to 37 s.", "r²SCAN+SOC single point with band energies, 7 runs (8 atoms, 54 k-points): from 7 s (bands at 28 k-points) to 17 s (bands at 128 k-points) on 16 vCPUs (AMD EPYC), summing to 92 s.", "r²SCAN+SOC single point with band energies, 3 runs (8 atoms, 54 k-points): from 11 s (bands at 8 k-points) to 14 s (bands at 12 k-points) on 4 vCPUs (AMD EPYC), summing to 36 s.", "Gaussian-process model of a hybrid's correction to the bands, 3 runs: 1 to 2 s each on 4 vCPUs (AMD EPYC), summing to 4 s.", "HSE06+SOC single point with band energies, 2 runs (8 atoms, 36 k-points, light settings): 46 s (bands at 15 k-points) and 51 s (bands at 19 k-points) on 16 vCPUs (AMD EPYC).", "BoltzTraP2, band interpolation and Boltzmann transport (8 atoms, 8 bands, 486 irreducible k-points): 15 s on 4 vCPUs (Intel Xeon).", "BoltzTraP2, band interpolation and search for valleys (8 atoms, 8 bands, 486 irreducible k-points): 18 s on 4 vCPUs (AMD EPYC).", "Together these used 59 vCPU-minutes."]}}